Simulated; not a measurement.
{"material": "PdSn₄ on AlGaN₂(0001)", "family": "contacts to nitride semiconductors", "design": {"semiconductor": "AlGaN2", "face": "(0001)", "contact": "PdSn4"}, "name": "PdSn₄ on AlGaN₂(0001)", "semiconductor": "AlGaN2", "semiconductor_face": "(0001)", "contact": "PdSn4", "contact_structure": "relaxed from COD 1536196", "contact_space_group": "Ccce", "spin": "none, so any magnetic order is left out", "terminating_element": null, "segregated_element": null, "method": "Periodic cells of alternating semiconductor and contact, each with two interfaces and its own orientation of the contact, which takes the strain. The learned potential PET-MAD chose each cell's endings and arrangement. Our DFT code then relaxed all but the semiconductor's middle in r²SCAN (PAW, 480 eV). A barrier joins r²SCAN's Fermi level to the bulk's HSE06 band edges through the electrostatic potential in that middle, with spin–orbit coupling in the valence edge. It is the named face's, and the interface energy is the mean of that face's and the opposite one's. The interface energy is against the bulk semiconductor and the strained contact, whose strain energy is the learned potential's, at the chemical potentials given, which are in the middle of any range that is left free, and against the pure element for any added atoms. That with no reservoir has each cell at the potentials that favour it least, of those that the two crystals allow with the difference between the two mixed elements held as given. A relaxation has settled once its forces are under 0.12 eV/Å and the next step promises under 0.03 eV, or once they are under 0.35 eV/Å and two steps have gained under 0.03 eV.", "check_against_measurements": {"summary": "This method failed its comparison with measurements on such contacts. Against published electron barriers of 13 contacts on GaN and AlN, it was 1.16 eV off (root mean square), though studies of n-type and p-type layers differ by more than that among themselves. Within one study, the difference between two contacts was 1.00 eV off, which is worse than the 0.42 eV of predicting none. AlGaN₂, BN, most compounds and interface energies are unchecked. That comparison came before the search was made to favour stoichiometric faces, and a rerun of most of its cases was still worse than predicting none. The calculated gaps of GaN and AlN are 3.15 and 5.61 eV, against a measured 3.43 (Liu et al., MRS Proceedings) and 6.02 (Physical Review B 82, 075208, 2010). So these values are this method's, and aren't known to be a real contact's.", "properties": {}}, "notes": ["with one cell, the barrier is that of the arrangement found, and another search could give a different one", "across this face the ordered alloy is a stack of pure planes, and each face is tried with only three of its four endings, so which parent compound's layer the contact meets, and a surplus of up to a plane, needn't be a preference", "on this polar face the barrier is rough, as the potential's slope in the semiconductor's middle is followed in a straight line to the face", "every interface is clean and at 0 K; the search lets the outer 3 to 4 Å of each crystal mix, which for a reactive metal can take up most or all of the contact, as that may be only 11 Å thick", "the search is short and can miss the lowest arrangement, and the barriers have no image lowering or band bending", "the k-mesh is shifted to leave out the zone's centre, so states at a band's very edge aren't sampled; a negative barrier means that the Fermi level lies in the band, and its size is rough", "VASP supplied the band edges' small steps from the k-mesh to the true extrema, and the spin–orbit shift", "the two mixed elements' chemical potentials differ as the energies of formation of AlN and GaN do, or as nearly as the contact allows", "in choosing the cells, any more or less N than a stoichiometric face has was priced at whichever end of the semiconductor's range of chemical potentials favours it least", "AlGaN₂ is an ordered crystal, which stands for the alloy with equal parts", "the search could add or remove outer atoms, so the element that meets the contact needn't be the one that usually ends this face"], "electron_barrier_eV": 1.61, "hole_barrier_eV": 2.57, "hse06_band_gap_eV": 4.18, "interface_energy_J_per_m2": 1.17, "interface_energy_with_no_reservoir_J_per_m2": 1.5, "values_are": "means over the cells", "cells_without_a_result": 0, "barrier_standard_error_eV": 0.27, "barrier_standard_error_is": "from the 0.27 eV by which such a contact's cells usually scatter", "chemical_potentials_against_the_elements_eV": {"Al": -2.6, "Ga": -0.65, "N": -0.65, "Pd": -0.63, "Sn": -0.16}, "cells": [{"contact_face": "(001)", "contact_strains_percent": [-3.1, -5.7], "area_angstrom2": 34.3, "formula": "Al16Ga20N36Pd6Sn15", "electron_barrier_eV": 1.61, "hole_barrier_eV": 2.57, "interface_energy_J_per_m2": 1.17, "rough_electron_barrier_at_the_opposite_face_eV": 1.97, "k_mesh": [6, 6, 1], "largest_force_eV_per_angstrom": 0.08, "relaxation_settled": true, "thickest_mixed_layer_angstrom": 0.0, "contact_atoms": 21, "contact_atoms_over_3.6_angstrom_from_the_semiconductors": 13, "structure_from_the_learned_potential": {"lattice_angstrom": [[6.291, 0.0, 0.0], [-3.145, 5.448, 0.0], [-1.576, -0.776, 36.814]], "species": ["Pd", "Pd", "Sn", "Sn", "Sn", "N", "N", "N", "N", "Ga", "Ga", "Ga", "Ga", "N", "N", "N", "N", "Al", "Al", "Al", "Al", "N", "N", "N", "N", "Ga", "Ga", "Ga", "Ga", "N", "N", "N", "N", "Al", "Al", "Al", "Al", "N", "N", "N", "N", "Ga", "Ga", "Ga", "Ga", "N", "N", "N", "N", "Al", "Al", "Al", "Al", "N", "N", "N", "N", "Ga", "Ga", "Ga", "Ga", "N", "N", "N", "N", "Al", "Al", "Al", "Al", "N", "N", "N", "N", "Ga", "Ga", "Ga", "Ga", "Pd", "Pd", "Sn", "Sn", "Sn", "Sn", "Pd", "Sn", "Sn", "Sn", "Sn", "Pd", "Sn", "Sn", "Sn", "Sn"], "cartesian_positions_angstrom": [[3.088, 3.435, -14.513], [6.06, 0.325, -12.763], [0.185, 5.308, -12.672], [-1.479, 2.732, -12.642], [1.509, 2.448, -12.626], [6.275, 0.015, -10.541], [4.711, 2.739, -10.508], [1.578, 2.704, -10.503], [0.011, 5.431, -10.504], [-1.603, 4.57, -9.878], [1.604, 4.537, -9.861], [3.155, 1.8, -9.844], [-0.009, 1.794, -9.838], [-1.576, 4.543, -7.91], [3.148, 1.813, -7.899], [1.575, 4.533, -7.9], [-0.003, 1.82, -7.891], [0.0, 5.44, -7.322], [3.144, 5.446, -7.316], [4.718, 2.731, -7.316], [1.573, 2.723, -7.313], [-0.002, 0.0, -5.428], [-1.575, 2.726, -5.429], [3.144, -0.001, -5.432], [1.573, 2.723, -5.427], [1.572, 4.54, -4.759], [3.145, 1.815, -4.759], [-1.574, 4.542, -4.758], [-0.002, 1.817, -4.759], [1.573, 4.54, -2.798], [3.145, 1.816, -2.798], [-1.573, 4.54, -2.798], [0.0, 1.816, -2.798], [0.0, 0.0, -2.226], [-1.573, 2.724, -2.226], [3.145, 0.0, -2.226], [1.573, 2.724, -2.226], [0.0, 0.0, -0.334], [-1.573, 2.724, -0.334], [3.145, 0.0, -0.334], [1.573, 2.724, -0.334], [1.573, 4.54, 0.334], [3.145, 1.816, 0.334], [-1.573, 4.54, 0.334], [0.0, 1.816, 0.334], [1.573, 4.54, 2.3], [3.145, 1.816, 2.3], [-1.573, 4.54, 2.3], [0.0, 1.816, 2.3], [0.0, 0.0, 2.872], [-1.573, 2.724, 2.872], [3.145, 0.0, 2.872], [1.573, 2.724, 2.872], [-0.001, 0.002, 4.776], [-1.574, 2.723, 4.772], [3.144, 0.002, 4.776], [1.572, 2.723, 4.773], [1.572, 4.538, 5.415], [3.145, 1.82, 5.426], [-1.573, 4.537, 5.417], [-0.001, 1.821, 5.424], [1.573, 4.535, 7.394], [-0.0, 1.822, 7.408], [-1.571, 4.534, 7.398], [3.147, 1.821, 7.41], [0.0, 0.0, 7.92], [3.147, -0.0, 7.925], [1.573, 2.726, 7.965], [4.719, 2.724, 7.972], [6.288, 0.003, 9.819], [3.145, 0.001, 9.831], [1.572, 2.728, 9.886], [4.717, 2.724, 9.906], [-1.575, 4.553, 10.527], [1.572, 4.546, 10.534], [0.009, 1.81, 10.548], [3.135, 1.809, 10.553], [3.137, 5.412, 12.491], [0.01, 5.423, 12.548], [-0.11, 2.742, 13.352], [3.259, 2.696, 13.357], [1.62, 5.209, 14.715], [1.53, 0.209, 14.693], [1.559, 2.703, 15.705], [-0.676, 3.838, 16.869], [3.787, 1.585, 16.894], [2.241, 4.236, 17.998], [0.837, 1.125, 17.98], [-0.015, 5.428, 19.066], [3.258, 2.52, 20.252], [-0.186, 2.903, 20.218], [1.323, 0.166, 21.173], [1.546, 5.228, 21.417]]}, "structure_relaxed_in_r2scan": {"lattice_angstrom": [[6.291, 0.0, 0.0], [-3.145, 5.448, 0.0], [-1.604, -0.784, 36.825]], "species": ["Pd", "Pd", "Sn", "Sn", "Sn", "N", "N", "N", "N", "Ga", "Ga", "Ga", "Ga", "N", "N", "N", "N", "Al", "Al", "Al", "Al", "N", "N", "N", "N", "Ga", "Ga", "Ga", "Ga", "N", "N", "N", "N", "Al", "Al", "Al", "Al", "N", "N", "N", "N", "Ga", "Ga", "Ga", "Ga", "N", "N", "N", "N", "Al", "Al", "Al", "Al", "N", "N", "N", "N", "Ga", "Ga", "Ga", "Ga", "N", "N", "N", "N", "Al", "Al", "Al", "Al", "N", "N", "N", "N", "Ga", "Ga", "Ga", "Ga", "Pd", "Pd", "Sn", "Sn", "Sn", "Sn", "Pd", "Sn", "Sn", "Sn", "Sn", "Pd", "Sn", "Sn", "Sn", "Sn"], "cartesian_positions_angstrom": [[3.086, 3.423, -14.53], [6.109, 0.318, -12.723], [0.149, 5.344, -12.678], [-1.474, 2.723, -12.663], [1.486, 2.517, -12.628], [6.28, 0.013, -10.508], [4.712, 2.737, -10.501], [1.578, 2.706, -10.486], [0.012, 5.431, -10.489], [-1.598, 4.565, -9.874], [1.602, 4.54, -9.858], [3.156, 1.801, -9.846], [-0.01, 1.796, -9.839], [-1.575, 4.542, -7.895], [3.148, 1.814, -7.89], [1.575, 4.534, -7.887], [-0.003, 1.82, -7.88], [0.001, 5.441, -7.32], [3.145, 5.447, -7.316], [4.717, 2.73, -7.314], [1.573, 2.723, -7.313], [-0.0, 0.0, -5.422], [-1.574, 2.725, -5.421], [3.146, -0.001, -5.425], [1.574, 2.722, -5.421], [1.573, 4.539, -4.761], [3.146, 1.814, -4.76], [-1.573, 4.541, -4.76], [-0.001, 1.816, -4.761], [1.573, 4.54, -2.798], [3.145, 1.816, -2.798], [-1.573, 4.54, -2.798], [0.0, 1.816, -2.798], [0.0, 0.0, -2.226], [-1.573, 2.724, -2.226], [3.145, 0.0, -2.226], [1.573, 2.724, -2.226], [0.0, 0.0, -0.334], [-1.573, 2.724, -0.334], [3.145, 0.0, -0.334], [1.573, 2.724, -0.334], [1.573, 4.54, 0.334], [3.145, 1.816, 0.334], [-1.573, 4.54, 0.334], [0.0, 1.816, 0.334], [1.573, 4.54, 2.3], [3.145, 1.816, 2.3], [-1.573, 4.54, 2.3], [0.0, 1.816, 2.3], [0.0, 0.0, 2.872], [-1.573, 2.724, 2.872], [3.145, 0.0, 2.872], [1.573, 2.724, 2.872], [0.001, 0.005, 4.77], [-1.572, 2.725, 4.765], [3.146, 0.005, 4.77], [1.574, 2.724, 4.766], [1.573, 4.539, 5.421], [3.147, 1.823, 5.431], [-1.571, 4.539, 5.421], [0.001, 1.824, 5.429], [1.574, 4.539, 7.383], [0.001, 1.832, 7.397], [-1.57, 4.539, 7.384], [3.149, 1.828, 7.402], [0.002, 0.008, 7.928], [3.148, 0.004, 7.937], [1.575, 2.731, 7.986], [4.72, 2.732, 7.988], [6.293, 0.019, 9.805], [3.148, 0.007, 9.822], [1.578, 2.734, 9.9], [4.72, 2.738, 9.912], [-1.578, 4.572, 10.56], [1.584, 4.56, 10.578], [0.009, 1.81, 10.574], [3.145, 1.805, 10.573], [3.13, 5.315, 12.575], [0.039, 5.35, 12.602], [-0.098, 2.67, 13.383], [3.255, 2.658, 13.382], [1.606, 5.222, 14.798], [1.559, 0.189, 14.726], [1.561, 2.69, 15.726], [-0.676, 3.832, 16.888], [3.786, 1.584, 16.952], [2.236, 4.217, 18.022], [0.836, 1.111, 17.994], [-0.027, 5.407, 19.06], [3.253, 2.452, 20.268], [-0.2, 2.902, 20.202], [1.304, 0.09, 21.213], [1.507, 5.214, 21.458]]}}], "notes_on_the_results": {"notes": ["the search could add or remove atoms at the chemical potentials given, as if from a reservoir, and the interface energy includes what that gained; had the two crystals been their only source, with pure elements left over or the alloy's proportions shifted, the same cells would give 1.50 J/m², or less if those elements reacted in turn"]}, "run_times": ["structure search with the learned potential PET-MAD (93 atoms): 560 s on 16 vCPUs (AMD EPYC).", "r²SCAN relaxation in our DFT code (93 atoms): 397 s on 16 vCPUs (Intel Xeon).", "r²SCAN single point in our DFT code (93 atoms): 366 s on 16 vCPUs (Intel Xeon)."]}